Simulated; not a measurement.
{"formula": "NaFe2(HPO4)(PO4)", "space_group": "P-1", "property": "electric field gradients and quadrupole couplings", "method": {"name": "r²SCAN+U (U = 2.5 eV on Fe)", "program": "dft", "known_error": "In our tests on 74 crystals, none a known magnet or with a U, 83 quadrupole couplings lay typically 10% from the measured ones, but small ones can be far off, and in four salts with nearly degenerate d orbitals Fe's Mössbauer splittings were mostly 1.6 to 3 times too large."}, "notes": ["The gradients are for atoms at rest. Vzz is the tensor's principal value of largest size. A coupling is the size of eQVzz/h, for the isotope's tabulated quadrupole moment Q (Stone, IAEA, INDC(NDS)-0833, 2021). A site's number counts its element's sites in the structure's order.", "The gradients are those of the magnetic state, whose order, uneven filling of the orbitals or slight distortion can give a site a gradient or an asymmetry that the structure's symmetry forbids. Where it makes a site's atoms differ, the largest is given. An NQR line leaves out the hyperfine field of that order, which would split it.", "Our tests had no ²H. Where water or a CH₃, NH₃ or NH₄ group turns, a measured coupling is an average, and can be far smaller.", "The remaining notes are on the crystal's structure and ground state.", "In our tests on oxides, the gap in r²SCAN with a U missed measured ones by 0.5 eV on average, and was about as often too wide as too narrow.", "r²SCAN+U can choose the wrong magnetic order, or give one to a crystal that really has none."], "caution": "Some of these results are doubtful; see the notes after them.", "structure": {"cell": {"a": 5.192, "b": 8.501, "c": 8.866, "alpha": 94.53, "beta": 100.69, "gamma": 105.28}, "sites": [["Na", "2i", 0.0745, 0.313, 0.3133], ["Fe", "2i", 0.1839, 0.8804, 0.0931], ["Fe", "2i", 0.2779, 0.396, 0.7271], ["H", "2i", 0.4256, 0.9383, 0.624], ["P", "2i", 0.3517, 0.7473, 0.4263], ["P", "2i", 0.3781, 0.2571, 0.063], ["O", "2i", 0.1001, 0.6005, 0.365], ["O", "2i", 0.2069, 0.2587, 0.899], ["O", "2i", 0.1895, 0.1185, 0.1289], ["O", "2i", 0.3034, 0.8238, 0.584], ["O", "2i", 0.348, 0.7736, 0.9469], ["O", "2i", 0.38, 0.8792, 0.3171], ["O", "2i", 0.3893, 0.3085, 0.5396], ["O", "2i", 0.4167, 0.4178, 0.166]], "relaxed_in": "r²SCAN+U (U = 2.5 eV on Fe)", "starting_structure": "a calculated one from the Materials Project"}, "values": {"sites": {"Na": {"Vzz_1e21_V_per_m2": -0.51, "asymmetry": 0.28, "Vzz_axis": "towards a neighbouring O", "isotope": "23Na", "quadrupole_coupling_size_MHz": 1.28, "highest_NQR_line_MHz": 0.648}, "Fe1": {"Vzz_1e21_V_per_m2": 17.0, "asymmetry": 0.5}, "Fe2": {"Vzz_1e21_V_per_m2": 13.5, "asymmetry": 0.99}, "H": {"Vzz_1e21_V_per_m2": 2.54, "asymmetry": 0.14, "isotope": "2H", "quadrupole_coupling_size_MHz": 0.176, "highest_NQR_line_MHz": 0.138}, "P1": {"Vzz_1e21_V_per_m2": 2.7, "asymmetry": 0.33}, "P2": {"Vzz_1e21_V_per_m2": 1.37, "asymmetry": 0.52}, "O1": {"Vzz_1e21_V_per_m2": 8.98, "asymmetry": 0.21, "isotope": "17O", "quadrupole_coupling_size_MHz": 5.56, "highest_NQR_line_MHz": 1.65}, "O2": {"Vzz_1e21_V_per_m2": 8.38, "asymmetry": 0.65, "isotope": "17O", "quadrupole_coupling_size_MHz": 5.19, "highest_NQR_line_MHz": 1.45}, "O3": {"Vzz_1e21_V_per_m2": 8.34, "asymmetry": 0.39, "isotope": "17O", "quadrupole_coupling_size_MHz": 5.16, "highest_NQR_line_MHz": 1.51}, "O4": {"Vzz_1e21_V_per_m2": 11.4, "asymmetry": 0.94, "isotope": "17O", "quadrupole_coupling_size_MHz": 7.05, "highest_NQR_line_MHz": 1.89}, "O5": {"Vzz_1e21_V_per_m2": 9.3, "asymmetry": 0.18, "isotope": "17O", "quadrupole_coupling_size_MHz": 5.76, "highest_NQR_line_MHz": 1.72}, "O6": {"Vzz_1e21_V_per_m2": 8.92, "asymmetry": 0.5, "isotope": "17O", "quadrupole_coupling_size_MHz": 5.52, "highest_NQR_line_MHz": 1.58}, "O7": {"Vzz_1e21_V_per_m2": 8.42, "asymmetry": 0.58, "isotope": "17O", "quadrupole_coupling_size_MHz": 5.21, "highest_NQR_line_MHz": 1.48}, "O8": {"Vzz_1e21_V_per_m2": 9.2, "asymmetry": 0.2, "isotope": "17O", "quadrupole_coupling_size_MHz": 5.7, "highest_NQR_line_MHz": 1.7}}}, "ground_state": {"method": "r²SCAN+U", "program": "dft", "energy_above_hull_meV_per_atom": 22, "magnetic_order": "ferrimagnetic"}, "notes_on_the_results": {"notes": ["Where the asymmetry is near 1, Vzz's sign and axis say little.", "The remaining notes are on the crystal's structure and ground state.", "Its opposed Fe moments are equal, as in an antiferromagnet, and it counts as ferrimagnetic only because no symmetry relates their sites.", "The electrons with a U may settle in several states, and this is the lowest that a search found in this cell."]}, "run_times": {"this_property": ["r²SCAN+U single point with electric field gradients (28 atoms, 120 k-points, spin-polarised): 83 s on 16 vCPUs (AMD EPYC)."]}}